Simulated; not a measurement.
{"formula": "PaIBr", "space_group": "C2/m", "property": "orbital make-up of the electronic states", "method": {"name": "r²SCAN+rVV10, with Löwdin's projections of the states", "program": "our DFT code", "known_error": "In our tests on 61 crystals, our DFT code and VASP agreed within 0.05 eV on a centre and 1 point on a share nine times in ten, but another choice of orbitals often changes a share by 10 to 60% of itself, and typically moves a centre by 0.1 eV, or by 0.3 for an early metal's d and 0.7 for a metal's p."}, "notes": ["Our DFT code projects the states on free atoms' orbitals, made orthogonal by Löwdin's method, and our own script averages over energy, so counts and shares are approximate.", "A shell's centre is the mean energy of the middle 80% of its filled states, over all its element's atoms, and its marks are the means around their 10% and 90% points. Its count includes its share of the bonds, so a formally empty shell has one too.", "Energies are from the valence-band top, and states are counted down to −12 eV, or −17 for Pa 6d, I 5p and Br 4p. A shell may have gaps between its marks, so its centre is a mean and needn't be a level. Weight in a distant band can pull a mark far out, and the centre too.", "In reality the 5f states of Pa are much changed by spin–orbit coupling and by correlation, which are left out, so their figures are only a rough guide.", "The shares of the highest filled and the lowest empty state are means over any states that are degenerate with them. Those within 0.3 eV can differ, since a flatter band nearby can outweigh that state.", "The rest of the states lies in shells that aren't named, such as most elements' outer s, or in no orbital, as between the atoms. Most metals' empty p shells aren't projected on, so their neighbours' counts and shares take in part of that weight.", "The d shell of Pa is wide enough to take in part of the neighbours' states, so its weight in the filled states can be too high.", "These states are calculated without spin–orbit coupling, which would split Br 4p and I 5p.", "The remaining notes are on the crystal's structure and ground state.", "Few compounds of Pa have been made, so a missing competing phase is likelier than usual.", "A partly filled 5f shell has several states in r²SCAN, and a calculation can end in one that is up to 0.1 eV per atom above the lowest, with another gap and another ranking of the magnetic orders.", "r²SCAN puts the filled 5f levels of protactinium too high and the empty ones too low, so the real gap may be much wider than r²SCAN's, as it was by 1.5 to 2 eV in our tests of three dioxides.", "r²SCAN+rVV10 can choose the wrong magnetic order, or give one to a crystal that really has none."], "caution": "The crystal's structure or ground state is in some doubt; see the notes after the results.", "structure": {"cell": {"a": 16.551, "b": 3.732, "c": 6.456, "beta": 110.54}, "sites": [["Pa", "4i", 0.25, 0, 0.2396], ["I", "4i", 0.3958, 0, 0.7147], ["Br", "4i", 0.1158, 0, 0.7949]], "relaxed_in": "r²SCAN+rVV10", "starting_structure": "a calculated one from the Alexandria database"}, "values": {"filled_shells": {"Pa 6d": {"electrons_per_atom": 2.9, "centre_eV": null, "lower_mark_eV": null, "upper_mark_eV": -0.4}, "Pa 5f": {"electrons_per_atom": 1.7, "centre_eV": -0.89, "lower_mark_eV": -4.0, "upper_mark_eV": -0.1}, "I 5p": {"electrons_per_atom": 5.0, "centre_eV": -3.92, "lower_mark_eV": -5.6, "upper_mark_eV": -2.7}, "Br 4p": {"electrons_per_atom": 5.1, "centre_eV": -4.75, "lower_mark_eV": -5.8, "upper_mark_eV": -3.4}}, "shares_within_0.3_eV_of_the_valence_band_top_percent": {"Pa 5f": 65, "Pa 6d": 25, "I 5p": 2, "Br 4p": 2, "the rest": 5}, "shares_within_0.3_eV_of_the_conduction_band_bottom_percent": {"Pa 5f": 76, "Pa 6d": 20, "I 5p": 2, "Br 4p": 1, "the rest": 2}, "shares_of_the_highest_filled_state_percent": {"Pa 5f": 60, "Pa 6d": 28, "I 5p": 5, "Br 4p": 3, "the rest": 4}, "shares_of_the_lowest_empty_state_percent": {"Pa 5f": 64, "Pa 6d": 31, "I 5p": 2, "Br 4p": 1, "the rest": 3}}, "ground_state": {"method": "r²SCAN+rVV10", "program": "our DFT code", "energy_above_hull_meV_per_atom": 66, "magnetic_order": "antiferromagnetic"}, "notes_on_the_results": {"notes": ["Part of Pa 6d lies far down, among the s bands, which pull its lower mark down to −10.2 eV, and can pull its centre too, which comes out at −2.97 eV, so neither is given as a value.", "The remaining notes are on the crystal's structure and ground state.", "The crystal's relaxation began in space group P-1 with 6 atoms in the primitive cell, and ended within 0.03 Å of the higher symmetry of space group C2/m.", "The ground state's moments on protactinium are the spins alone, without the orbital moments that spin–orbit coupling brings. The real moments on protactinium, and their order, may be quite different, or they may vanish."]}, "run_times": {"this_property": ["Our DFT code, r²SCAN+rVV10 single point with density of states (12 atoms, 96 k-points, 525-point k-mesh for the density of states, spin-polarised): 2.0 min on 16 vCPUs (Intel Xeon)."]}}